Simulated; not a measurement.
{"material": "amorphous Lu₀.₆Ga₀.₄O₁.₀₉N₀.₂₇ on SiGe", "family": "amorphous insulators on silicon, germanium and other cubic channels", "design": {"channel": "SiGe", "host": "Lu", "guest": "Ga", "share": 0.4, "nitrogen": 0.2}, "what": "one periodic stack of amorphous Lu₀.₆Ga₀.₄O₁.₀₉N₀.₂₇ and SiGe(001), with two interfaces", "formula": "Ga22Lu33Ge44N19O70Si44", "method": "A stack is periodic, with two abrupt interfaces on SiGe(001), and has no native oxide, interlayer, hydrogen or fixed charge. The insulator has just enough extra anions to take the electrons of the faces' cut bonds. The channel is an unstrained, ordered cell of eight atoms, and not a random alloy. The insulator was melted and quenched between the faces by the learned potential PET-MAD, with every mass set to 25 u, under restraints that keep the channel whole, its back bonds free of anions, the anions apart and the film unpolarised. Then r²SCAN relaxed it for up to about eight steps at one k-point, with the channel's inner planes held, and lined up the two sides by the potentials at their atoms. The insulator's edges are medians over 6 cells of the glass alone, which PET-MAD quenched and r²SCAN relaxed. They are from PBE0 with 1/ε∞ of exact exchange, in one snapshot of PET-MAD's zero-point and 300 K vibrations. The channel's edges are HSE06's at r²SCAN's lattice, with the valence edge raised as spin–orbit coupling raises r²SCAN's. The code is our DFT code, but for the channel's lattice and spin–orbit shift and the glass's ε∞, which are VASP's.", "check_against_measurements": {"summary": "This method failed its check, against internal photoemission from one group on 12 channels and photoemission from seven groups on silicon. Between channels, a change in the insulator's conduction edge over the channel's valence edge was 0.68 eV off (root mean square), where 0.5 was allowed and predicting no change gives 0.70. A change of insulator was 0.69 eV off for electrons, against 0.64, and 0.87 for holes, against 0.92. Without silica, both were about twice as far off as predicting no change. Against internal photoemission, the conduction edges of insulators other than silica lay 0.5 eV too low on silicon, on average, and 0.5 eV too high on germanium. Barriers for holes were 0.7 eV too high on average, and Al₂O₃'s and HfO₂'s on silicon 0.9 to 2.3 eV too high. Nine of the alloy channels weren't compared, SiGe among them. The channel's gap, which the barrier for electrons subtracts, is unchecked, as are the density, the permittivity and the bonds.", "properties": {}}, "caveats": ["The potential feels no long-range field, and it sets where the ions near the interface end up, and so the interface's dipole. Melting eight pairs again in r²SCAN moved their mean barriers by up to 0.7 eV, and the standard errors leave that out.", "A stack has a gap if r²SCAN gives it over 0.3 eV at its one k-point. The others are averaged in, and the mean is unsound if they are the majority.", "By our own rule, a cell is partly crystallised if its cations' strongest Bragg peak is over half a perfect crystal's. Glassy ones have 0.15 to 0.4 of it, and some lie between.", "The hybrid's gaps of these glasses can miss those of real films by about 2 eV either way. Silica's is 9.9 eV against a measured 8.9 (Afanas'ev and Stesmans, 2000)."], "this_stack": {"electron_barrier_ev": 0.19, "hole_barrier_ev": 3.014, "r2scan_gap_at_one_k_point_ev": 0.426}, "mean_of_all_stacks": {"electron_barrier_ev": 1.302, "hole_barrier_ev": 1.909, "percent_with_a_gap": 50.0}, "partly_crystallised": false, "strongest_bragg_peak_of_the_cations": 0.161, "mean_atom_of_the_channel_faces": {"bonds_to_insulator_anions": 1.938, "bonds_to_insulator_cations": 0.125, "bonds_along_the_face": 0.0, "share_with_under_four_bonds": 0.125}, "largest_force_left_ev_angstrom": 0.068, "quench_ps": 14.1, "structure_from_learned_potential": {"lattice_angstrom": [[11.106, 0.0, 0.0], [0.0, 11.106, 0.0], [0.0, 0.0, 31.89]], "sites_fractional": [["Si", 0.9843, 0.9691, 0.4435], ["Ge", 0.2701, 0.2664, 0.4337], ["Si", 0.9915, 0.4749, 0.4379], ["Ge", 0.2666, 0.7754, 0.4316], ["Si", 0.4877, 0.9768, 0.4377], ["Ge", 0.786, 0.2575, 0.4353], ["Si", 0.4801, 0.4784, 0.4381], ["Ge", 0.7783, 0.7703, 0.4333], ["Si", 0.1229, 0.3751, 0.3915], ["Ge", 0.3874, 0.1202, 0.3931], ["Si", 0.1166, 0.8794, 0.3923], ["Ge", 0.3838, 0.6232, 0.393], ["Si", 0.6266, 0.3723, 0.3963], ["Ge", 0.8919, 0.1119, 0.3927], ["Si", 0.6236, 0.8728, 0.392], ["Ge", 0.8898, 0.6216, 0.3931], ["Si", 0.0044, 0.2466, 0.3487], ["Ge", 0.2462, 0.0044, 0.3496], ["Si", 0.0055, 0.7483, 0.3483], ["Ge", 0.2483, 0.5028, 0.3492], ["Si", 0.5075, 0.2505, 0.3498], ["Ge", 0.7473, 0.002, 0.3494], ["Si", 0.5052, 0.7484, 0.3485], ["Ge", 0.7479, 0.5026, 0.3509], ["Si", 0.1223, 0.125, 0.3047], ["Ge", 0.3778, 0.375, 0.3047], ["Si", 0.1223, 0.625, 0.3047], ["Ge", 0.3778, 0.875, 0.3047], ["Si", 0.6223, 0.125, 0.3047], ["Ge", 0.8778, 0.375, 0.3047], ["Si", 0.6223, 0.625, 0.3047], ["Ge", 0.8778, 0.875, 0.3047], ["Si", 0.0027, 0.0, 0.2612], ["Ge", 0.2472, 0.25, 0.2612], ["Si", 0.0027, 0.5, 0.2612], ["Ge", 0.2472, 0.75, 0.2612], ["Si", 0.5027, 0.0, 0.2612], ["Ge", 0.7472, 0.25, 0.2612], ["Si", 0.5027, 0.5, 0.2612], ["Ge", 0.7472, 0.75, 0.2612], ["Si", 0.1223, 0.375, 0.2177], ["Ge", 0.3778, 0.125, 0.2177], ["Si", 0.1223, 0.875, 0.2177], ["Ge", 0.3778, 0.625, 0.2177], ["Si", 0.6223, 0.375, 0.2177], ["Ge", 0.8778, 0.125, 0.2177], ["Si", 0.6223, 0.875, 0.2177], ["Ge", 0.8778, 0.625, 0.2177], ["Si", 0.0027, 0.25, 0.1741], ["Ge", 0.2472, 0.0, 0.1741], ["Si", 0.0027, 0.75, 0.1741], ["Ge", 0.2472, 0.5, 0.1741], ["Si", 0.5027, 0.25, 0.1741], ["Ge", 0.7472, 0.0, 0.1741], ["Si", 0.5027, 0.75, 0.1741], ["Ge", 0.7472, 0.5, 0.1741], ["Si", 0.1223, 0.125, 0.1306], ["Ge", 0.3778, 0.375, 0.1306], ["Si", 0.1223, 0.625, 0.1306], ["Ge", 0.3778, 0.875, 0.1306], ["Si", 0.6223, 0.125, 0.1306], ["Ge", 0.8778, 0.375, 0.1306], ["Si", 0.6223, 0.625, 0.1306], ["Ge", 0.8778, 0.875, 0.1306], ["Si", 0.9967, 0.0025, 0.0867], ["Ge", 0.2464, 0.2516, 0.0851], ["Si", 0.0019, 0.5, 0.0868], ["Ge", 0.2431, 0.7544, 0.088], ["Si", 0.497, 0.0052, 0.0875], ["Ge", 0.74, 0.2543, 0.0849], ["Si", 0.4958, 0.5011, 0.0866], ["Ge", 0.7399, 0.7635, 0.0873], ["Si", 0.1209, 0.3796, 0.0402], ["Ge", 0.4066, 0.1508, 0.0414], ["Si", 0.1129, 0.8723, 0.044], ["Ge", 0.3772, 0.6362, 0.0455], ["Si", 0.5993, 0.3679, 0.0407], ["Ge", 0.8786, 0.1329, 0.0414], ["Si", 0.6116, 0.8863, 0.0408], ["Ge", 0.8778, 0.6386, 0.0495], ["Si", 0.0315, 0.2254, 0.9978], ["Ge", 0.2375, 0.0322, 0.018], ["Si", 0.004, 0.7337, 0.998], ["Ge", 0.2311, 0.5353, 0.0004], ["Si", 0.5542, 0.2904, 0.9696], ["Ge", 0.711, 0.047, 0.0017], ["Si", 0.5141, 0.7379, 0.9983], ["Ge", 0.7178, 0.5302, 0.0151], ["Ga", 0.9352, 0.2367, 0.7651], ["O", 0.3097, 0.9338, 0.5513], ["O", 0.2747, 0.1969, 0.7059], ["O", 0.9931, 0.0056, 0.8913], ["O", 0.3007, 0.207, 0.57], ["Lu", 0.4812, 0.5548, 0.93], ["N", 0.6363, 0.5746, 0.5618], ["O", 0.5775, 0.9014, 0.6116], ["N", 0.6783, 0.4126, 0.8321], ["O", 0.6226, 0.0929, 0.5565], ["Lu", 0.8979, 0.7905, 0.8071], ["Ga", 0.3707, 0.3007, 0.9017], ["Ga", 0.6042, 0.3188, 0.8741], ["O", 0.2598, 0.6849, 0.8291], ["O", 0.3119, 0.5129, 0.9545], ["N", 0.9037, 0.3606, 0.4553], ["O", 0.3875, 0.9074, 0.836], ["O", 0.8187, 0.4875, 0.9732], ["Lu", 0.5358, 0.4988, 0.6822], ["O", 0.1025, 0.9814, 0.5896], ["Lu", 0.1752, 0.9106, 0.8423], ["N", 0.8409, 0.4767, 0.6324], ["O", 0.2094, 0.2817, 0.8923], ["O", 0.4922, 0.6174, 0.8024], ["O", 0.7324, 0.1892, 0.8878], ["O", 0.0986, 0.5116, 0.5973], ["O", 0.069, 0.0199, 0.6838], ["Lu", 0.8221, 0.3454, 0.9286], ["O", 0.2441, 0.2229, 0.4883], ["O", 0.364, 0.7065, 0.6325], ["Ga", 0.3679, 0.044, 0.719], ["Lu", 0.6673, 0.0793, 0.6184], ["O", 0.0084, 0.2212, 0.5474], ["O", 0.3609, 0.4521, 0.6486], ["Lu", 0.3836, 0.1087, 0.8176], ["N", 0.9144, 0.7797, 0.9575], ["Lu", 0.264, 0.6205, 0.6932], ["N", 0.6305, 0.1522, 0.9677], ["O", 0.4867, 0.354, 0.7233], ["Lu", 0.375, 0.7818, 0.7834], ["N", 0.5651, 0.9344, 0.9052], ["Ga", 0.7895, 0.5205, 0.5785], ["O", 0.2847, 0.9658, 0.761], ["O", 0.1402, 0.4663, 0.8328], ["O", 0.9642, 0.2736, 0.8544], ["Lu", 0.2877, 0.5621, 0.5955], ["Ga", 0.8287, 0.1625, 0.6863], ["Lu", 0.3294, 0.2612, 0.6321], ["Ga", 0.1055, 0.6342, 0.8428], ["N", 0.7362, 0.0199, 0.6896], ["O", 0.5155, 0.3038, 0.5224], ["O", 0.2288, 0.7273, 0.7434], ["Lu", 0.887, 0.4482, 0.8343], ["O", 0.7163, 0.6696, 0.4699], ["Ga", 0.2955, 0.7841, 0.5241], ["O", 0.1119, 0.6404, 0.9855], ["O", 0.8168, 0.9604, 0.5817], ["Lu", 0.5996, 0.8367, 0.847], ["N", 0.8668, 0.8851, 0.4621], ["O", 0.2539, 0.9534, 0.9126], ["Lu", 0.1363, 0.1167, 0.9174], ["N", 0.77, 0.1944, 0.4916], ["Ga", 0.1343, 0.2751, 0.8378], ["N", 0.9604, 0.253, 0.7064], ["Lu", 0.9825, 0.3326, 0.603], ["Lu", 0.6786, 0.3372, 0.7687], ["O", 0.5601, 0.8518, 0.7747], ["Lu", 0.6898, 0.0016, 0.7612], ["Lu", 0.7842, 0.9891, 0.5143], ["O", 0.8712, 0.4046, 0.7675], ["O", 0.6747, 0.8351, 0.5328], ["O", 0.9807, 0.6068, 0.8014], ["O", 0.1367, 0.2553, 0.6368], ["Ga", 0.784, 0.8562, 0.6895], ["O", 0.3414, 0.2992, 0.8], ["Lu", 0.0702, 0.4795, 0.7603], ["Ga", 0.9851, 0.8479, 0.9118], ["O", 0.8878, 0.8132, 0.6472], ["O", 0.4192, 0.4508, 0.876], ["N", 0.614, 0.3862, 0.9316], ["Lu", 0.7413, 0.7881, 0.5934], ["Lu", 0.4901, 0.8141, 0.6628], ["O", 0.3749, 0.382, 0.4526], ["Ga", 0.3284, 0.3214, 0.7432], ["O", 0.902, 0.4344, 0.5465], ["N", 0.7926, 0.1651, 0.7844], ["Lu", 0.2316, 0.8614, 0.6152], ["N", 0.508, 0.1053, 0.7472], ["Ga", 0.9028, 0.2982, 0.5103], ["O", 0.6636, 0.7423, 0.6787], ["Ga", 0.592, 0.0974, 0.9098], ["Lu", 0.955, 0.9944, 0.6262], ["Lu", 0.849, 0.4362, 0.6967], ["O", 0.2586, 0.473, 0.7435], ["O", 0.9778, 0.2539, 0.9514], ["O", 0.0482, 0.8994, 0.7875], ["O", 0.4115, 0.2755, 0.9577], ["Lu", 0.1543, 0.0921, 0.5361], ["O", 0.7284, 0.6815, 0.8132], ["Lu", 0.6456, 0.6903, 0.7502], ["Ga", 0.1038, 0.1821, 0.6871], ["O", 0.2014, 0.7403, 0.4813], ["Ga", 0.6229, 0.5701, 0.8375], ["O", 0.6825, 0.509, 0.7267], ["O", 0.8923, 0.6711, 0.5746], ["O", 0.0154, 0.5421, 0.7], ["O", 0.6103, 0.6598, 0.8873], ["Ga", 0.5293, 0.4672, 0.5357], ["N", 0.4843, 0.1937, 0.873], ["O", 0.707, 0.2795, 0.6991], ["O", 0.43, 0.7663, 0.956], ["N", 0.0331, 0.7702, 0.8647], ["O", 0.5101, 0.183, 0.6469], ["O", 0.4556, 0.745, 0.5289], ["O", 0.1946, 0.7125, 0.5657], ["Ga", 0.6066, 0.1761, 0.5053], ["O", 0.803, 0.8226, 0.746], ["O", 0.8551, 0.171, 0.6274], ["N", 0.1363, 0.1185, 0.9861], ["Lu", 0.3363, 0.4983, 0.8191], ["O", 0.0466, 0.0297, 0.4844], ["O", 0.0901, 0.2845, 0.7802], ["O", 0.3453, 0.9435, 0.6732], ["N", 0.5519, 0.0308, 0.4818], ["Ga", 0.4077, 0.8992, 0.9187], ["Ga", 0.346, 0.3004, 0.525], ["O", 0.8573, 0.5086, 0.8941], ["O", 0.4588, 0.6512, 0.7103], ["O", 0.5224, 0.538, 0.4825], ["Ga", 0.5555, 0.2027, 0.7016], ["Lu", 0.1319, 0.8849, 0.7284], ["O", 0.7609, 0.9347, 0.829], ["Lu", 0.7771, 0.6413, 0.9328], ["O", 0.3625, 0.4554, 0.5486], ["O", 0.0565, 0.5338, 0.478], ["Lu", 0.0391, 0.6054, 0.5368], ["Lu", 0.8562, 0.1035, 0.8487], ["O", 0.3775, 0.8837, 0.4525], ["O", 0.1373, 0.7494, 0.6612], ["Lu", 0.9858, 0.6362, 0.6393], ["Ga", 0.6095, 0.6843, 0.5119], ["O", 0.1957, 0.1048, 0.8395], ["Lu", 0.5052, 0.9362, 0.5429], ["N", 0.6201, 0.6338, 0.9813]]}, "structure_after_r2scan": {"lattice_angstrom": [[11.106, 0.0, 0.0], [0.0, 11.106, 0.0], [0.0, 0.0, 31.89]], "sites_fractional": [["Si", 0.984, 0.9652, 0.4407], ["Ge", 0.2714, 0.2685, 0.4316], ["Si", 0.9915, 0.4771, 0.4366], ["Ge", 0.2621, 0.7675, 0.4282], ["Si", 0.4786, 0.9769, 0.4377], ["Ge", 0.7907, 0.257, 0.4307], ["Si", 0.4833, 0.4771, 0.4403], ["Ge", 0.7742, 0.7669, 0.4321], ["Si", 0.1236, 0.3771, 0.3912], ["Ge", 0.3848, 0.1206, 0.3919], ["Si", 0.1165, 0.8763, 0.3907], ["Ge", 0.3878, 0.6193, 0.3932], ["Si", 0.6264, 0.3706, 0.3966], ["Ge", 0.8949, 0.1107, 0.3903], ["Si", 0.6195, 0.8724, 0.3935], ["Ge", 0.8875, 0.6219, 0.3924], ["Si", 0.0064, 0.248, 0.3475], ["Ge", 0.2456, 0.0032, 0.3485], ["Si", 0.0029, 0.7469, 0.3472], ["Ge", 0.25, 0.5019, 0.3485], ["Si", 0.5066, 0.2508, 0.3492], ["Ge", 0.7455, 0.9991, 0.349], ["Si", 0.5052, 0.7491, 0.3483], ["Ge", 0.747, 0.5012, 0.3503], ["Si", 0.1223, 0.125, 0.3047], ["Ge", 0.3778, 0.375, 0.3047], ["Si", 0.1223, 0.625, 0.3047], ["Ge", 0.3778, 0.875, 0.3047], ["Si", 0.6223, 0.125, 0.3047], ["Ge", 0.8778, 0.375, 0.3047], ["Si", 0.6223, 0.625, 0.3047], ["Ge", 0.8778, 0.875, 0.3047], ["Si", 0.0027, 0.0, 0.2612], ["Ge", 0.2472, 0.25, 0.2612], ["Si", 0.0027, 0.5, 0.2612], ["Ge", 0.2472, 0.75, 0.2612], ["Si", 0.5027, 0.0, 0.2612], ["Ge", 0.7472, 0.25, 0.2612], ["Si", 0.5027, 0.5, 0.2612], ["Ge", 0.7472, 0.75, 0.2612], ["Si", 0.1223, 0.375, 0.2177], ["Ge", 0.3778, 0.125, 0.2177], ["Si", 0.1223, 0.875, 0.2177], ["Ge", 0.3778, 0.625, 0.2177], ["Si", 0.6223, 0.375, 0.2177], ["Ge", 0.8778, 0.125, 0.2177], ["Si", 0.6223, 0.875, 0.2177], ["Ge", 0.8778, 0.625, 0.2177], ["Si", 0.0027, 0.25, 0.1741], ["Ge", 0.2472, 0.0, 0.1741], ["Si", 0.0027, 0.75, 0.1741], ["Ge", 0.2472, 0.5, 0.1741], ["Si", 0.5027, 0.25, 0.1741], ["Ge", 0.7472, 0.0, 0.1741], ["Si", 0.5027, 0.75, 0.1741], ["Ge", 0.7472, 0.5, 0.1741], ["Si", 0.1223, 0.125, 0.1306], ["Ge", 0.3778, 0.375, 0.1306], ["Si", 0.1223, 0.625, 0.1306], ["Ge", 0.3778, 0.875, 0.1306], ["Si", 0.6223, 0.125, 0.1306], ["Ge", 0.8778, 0.375, 0.1306], ["Si", 0.6223, 0.625, 0.1306], ["Ge", 0.8778, 0.875, 0.1306], ["Si", 0.9966, 0.0015, 0.0867], ["Ge", 0.244, 0.2534, 0.085], ["Si", 0.0023, 0.5016, 0.0868], ["Ge", 0.2439, 0.7535, 0.088], ["Si", 0.4956, 0.0071, 0.0878], ["Ge", 0.7392, 0.2539, 0.0854], ["Si", 0.4961, 0.5001, 0.086], ["Ge", 0.7423, 0.762, 0.0872], ["Si", 0.1216, 0.3834, 0.039], ["Ge", 0.4099, 0.1564, 0.0418], ["Si", 0.1161, 0.8733, 0.0435], ["Ge", 0.3789, 0.6359, 0.0445], ["Si", 0.603, 0.3667, 0.0399], ["Ge", 0.8793, 0.134, 0.0415], ["Si", 0.6125, 0.8855, 0.0413], ["Ge", 0.8824, 0.6407, 0.048], ["Si", 0.0303, 0.2284, 0.9985], ["Ge", 0.2394, 0.0387, 0.0216], ["Si", 0.0117, 0.7352, 0.9973], ["Ge", 0.2365, 0.5356, 0.9977], ["Si", 0.5648, 0.2935, 0.9683], ["Ge", 0.7061, 0.053, 0.0037], ["Si", 0.5204, 0.7359, 0.9988], ["Ge", 0.7271, 0.5254, 0.0146], ["Ga", 0.9483, 0.2401, 0.7641], ["O", 0.3293, 0.943, 0.5469], ["O", 0.3065, 0.2279, 0.6948], ["O", 0.0072, 0.0056, 0.8906], ["O", 0.3145, 0.1984, 0.5648], ["Lu", 0.4909, 0.5568, 0.9302], ["N", 0.6457, 0.5766, 0.5629], ["O", 0.6039, 0.923, 0.6106], ["N", 0.6784, 0.4113, 0.8285], ["O", 0.6593, 0.093, 0.551], ["Lu", 0.9192, 0.7922, 0.8046], ["Ga", 0.3697, 0.3115, 0.9038], ["Ga", 0.602, 0.3217, 0.872], ["O", 0.2768, 0.6749, 0.8228], ["O", 0.3159, 0.5173, 0.9507], ["N", 0.9022, 0.3629, 0.4522], ["O", 0.3535, 0.9276, 0.8275], ["O", 0.8259, 0.4817, 0.9713], ["Lu", 0.566, 0.5345, 0.6721], ["O", 0.1217, 0.9812, 0.5872], ["Lu", 0.1695, 0.9312, 0.8468], ["N", 0.8636, 0.4848, 0.6296], ["O", 0.2066, 0.2949, 0.898], ["O", 0.5101, 0.6228, 0.7995], ["O", 0.7296, 0.1839, 0.8844], ["O", 0.1122, 0.5201, 0.5849], ["O", 0.0993, 0.0404, 0.6807], ["Lu", 0.8334, 0.348, 0.9228], ["O", 0.2493, 0.2191, 0.4854], ["O", 0.4152, 0.7315, 0.6234], ["Ga", 0.3891, 0.0722, 0.7095], ["Lu", 0.6997, 0.0931, 0.6133], ["O", 0.0202, 0.2194, 0.542], ["O", 0.3813, 0.4855, 0.6497], ["Lu", 0.3654, 0.1251, 0.8163], ["N", 0.922, 0.7795, 0.956], ["Lu", 0.2931, 0.6328, 0.6941], ["N", 0.6292, 0.1486, 0.9658], ["O", 0.5194, 0.3738, 0.7136], ["Lu", 0.3904, 0.788, 0.7853], ["N", 0.5593, 0.9385, 0.8986], ["Ga", 0.8039, 0.5255, 0.5759], ["O", 0.2933, 0.0416, 0.7551], ["O", 0.1637, 0.4665, 0.8334], ["O", 0.9532, 0.2944, 0.8582], ["Lu", 0.3018, 0.5855, 0.595], ["Ga", 0.8638, 0.1682, 0.684], ["Lu", 0.3544, 0.2942, 0.62], ["Ga", 0.1258, 0.6334, 0.842], ["N", 0.7821, 0.0185, 0.6846], ["O", 0.5319, 0.302, 0.5187], ["O", 0.262, 0.7766, 0.7358], ["Lu", 0.8799, 0.4741, 0.83], ["O", 0.7194, 0.6618, 0.469], ["Ga", 0.318, 0.8011, 0.5148], ["O", 0.1183, 0.6427, 0.983], ["O", 0.843, 0.9626, 0.5824], ["Lu", 0.635, 0.837, 0.8481], ["N", 0.8677, 0.8802, 0.4587], ["O", 0.2603, 0.9606, 0.914], ["Lu", 0.1392, 0.1248, 0.9214], ["N", 0.7808, 0.182, 0.4845], ["Ga", 0.1222, 0.2963, 0.8451], ["N", 0.9903, 0.265, 0.7062], ["Lu", 0.9987, 0.3385, 0.5957], ["Lu", 0.6889, 0.3404, 0.7636], ["O", 0.5815, 0.8616, 0.7807], ["Lu", 0.7054, 0.0101, 0.7529], ["Lu", 0.8202, 0.9918, 0.5142], ["O", 0.8791, 0.4054, 0.7654], ["O", 0.6968, 0.8376, 0.533], ["O", 0.0055, 0.609, 0.7982], ["O", 0.1605, 0.2799, 0.6308], ["Ga", 0.8174, 0.8519, 0.6871], ["O", 0.3832, 0.3084, 0.7893], ["Lu", 0.086, 0.4741, 0.7581], ["Ga", 0.9936, 0.8447, 0.9103], ["O", 0.9309, 0.8112, 0.6474], ["O", 0.4307, 0.4539, 0.8747], ["N", 0.6246, 0.3853, 0.9291], ["Lu", 0.7619, 0.7938, 0.5937], ["Lu", 0.5148, 0.8385, 0.6612], ["O", 0.375, 0.3819, 0.4546], ["Ga", 0.364, 0.3432, 0.7336], ["O", 0.879, 0.408, 0.5461], ["N", 0.8068, 0.1613, 0.7821], ["Lu", 0.2628, 0.8697, 0.6088], ["N", 0.5445, 0.1087, 0.7291], ["Ga", 0.9048, 0.292, 0.506], ["O", 0.6908, 0.7482, 0.6707], ["Ga", 0.5867, 0.1011, 0.9074], ["Lu", 0.9805, 0.9978, 0.6264], ["Lu", 0.8685, 0.4442, 0.6937], ["O", 0.2772, 0.4864, 0.7419], ["O", 0.9793, 0.249, 0.9507], ["O", 0.0596, 0.9185, 0.7885], ["O", 0.4202, 0.2861, 0.9582], ["Lu", 0.1658, 0.0915, 0.5326], ["O", 0.7561, 0.6637, 0.8117], ["Lu", 0.6604, 0.6931, 0.7502], ["Ga", 0.133, 0.206, 0.6812], ["O", 0.2032, 0.7364, 0.4799], ["Ga", 0.6308, 0.57, 0.8372], ["O", 0.7025, 0.521, 0.722], ["O", 0.9078, 0.6744, 0.5699], ["O", 0.0343, 0.5491, 0.6986], ["O", 0.6215, 0.6627, 0.8858], ["Ga", 0.5438, 0.4617, 0.5378], ["N", 0.4773, 0.2006, 0.8727], ["O", 0.7398, 0.2817, 0.6958], ["O", 0.4411, 0.7668, 0.9554], ["N", 0.0493, 0.7688, 0.8631], ["O", 0.5412, 0.2167, 0.634], ["O", 0.475, 0.7587, 0.5236], ["O", 0.2248, 0.7284, 0.5592], ["Ga", 0.6195, 0.1704, 0.5003], ["O", 0.8149, 0.8224, 0.7446], ["O", 0.8883, 0.1793, 0.6251], ["N", 0.1387, 0.1244, 0.9891], ["Lu", 0.3568, 0.4945, 0.8156], ["O", 0.036, 0.0206, 0.4852], ["O", 0.094, 0.291, 0.7857], ["O", 0.3624, 0.9612, 0.6668], ["N", 0.5342, 0.037, 0.4816], ["Ga", 0.4112, 0.9013, 0.9207], ["Ga", 0.3621, 0.2945, 0.5205], ["O", 0.8592, 0.5192, 0.8916], ["O", 0.4871, 0.673, 0.7086], ["O", 0.5203, 0.5356, 0.4855], ["Ga", 0.5811, 0.2265, 0.6893], ["Lu", 0.1567, 0.933, 0.733], ["O", 0.7982, 0.9232, 0.8356], ["Lu", 0.786, 0.6397, 0.9352], ["O", 0.3835, 0.4338, 0.5599], ["O", 0.0545, 0.533, 0.4775], ["Lu", 0.0673, 0.6378, 0.5298], ["Lu", 0.8652, 0.1078, 0.8481], ["O", 0.3668, 0.8814, 0.4518], ["O", 0.1892, 0.7044, 0.6437], ["Lu", 0.0112, 0.6303, 0.634], ["Ga", 0.6237, 0.6865, 0.5133], ["O", 0.1884, 0.128, 0.8431], ["Lu", 0.5275, 0.9424, 0.5432], ["N", 0.6249, 0.6311, 0.9815]]}, "definitions": "The barrier for holes is the channel's valence edge less the insulator's, and that for electrons is the insulator's conduction edge less the channel's. By our own rule, the glass's valence edge passes over one filled level for every 20 anions, which in oxides usually puts it 0.2 to 0.7 eV under the highest, and with nitrogen can put it further. Its conduction edge passes over up to as many empty levels that are spread over fewer than ten atoms.", "run_times": ["r²SCAN and HSE06 on the channel's crystal in our DFT code (8 atoms): 40 s on 16 vCPUs (AMD EPYC).", "melt, quench and vibrations of the glass with PET-MAD, 6 runs (111 atoms): 1,214 to 3,063 s each on 4 vCPUs (AMD EPYC, Intel Xeon).", "r²SCAN relaxation of the glass in our DFT code, 6 runs (111 atoms): 275 to 1,348 s each on 16 vCPUs (AMD EPYC, Intel Xeon).", "levels of the glass in our DFT code, once with HSE06 and twice with dielectric-dependent PBE0, 6 runs (111 atoms): 547 to 799 s each on 16 vCPUs (AMD EPYC).", "melt and quench of the insulator on the channel with PET-MAD, 10 runs (232 atoms): 515 to 1,871 s each on 16 vCPUs (AMD EPYC, Intel Xeon).", "r²SCAN relaxation of the stack in our DFT code, 10 runs (232 atoms): 303 to 529 s each on 16 vCPUs (AMD EPYC)."]}